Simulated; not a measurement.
{"series": "the passivants of one O vacancy (at O63, a vacancy of O) in a stack of amorphous HfO₂ on amorphous Al₂O₃, by the passivant", "what_changes": "the passivant", "about": "These values are gathered from the members' own records, and the series may have further members that aren't given here. A pair of members is compared in the methods that have both. The methods disagree on it if two put it in opposite orders, each by more than any stated margin, and it's otherwise too close to tell if one is within that margin. Signs are counted likewise. A percentage is null where the mean size is within the margin. Agreement between methods doesn't show that they're right.", "quantities": [{"quantity": "the binding energy against the free atoms or radicals, in eV, with the Fermi level at mid-gap in amorphous HfO₂", "methods_and_checks": ["Plane-wave PAW DFT, with waves that fade out about a cutoff of 510 eV and end at 561, the one k-point (¼, ¼, ¼) and 0.01 eV of Gaussian smearing. The meta-GGA r²SCAN and the screened hybrid HSE06 each relaxed all the atoms, at a fixed lattice. The learned potential PET-MAD proposed the forms. Each defect is in its lowest held charge, and a group such as OH is whole unless a note says otherwise. A layer's band edges are calculated apart, in the same functional on a k-mesh, and lined up by the potential at its inner atoms. They are the bulk material's, and lack a thin layer's confinement, though a monolayer's are those of the lone sheet. A crystal's have r²SCAN's shift from spin–orbit coupling, which nothing else has, and a glass's lie in the tails of its bands. Against 10 measured activation energies of H₂'s reaction with dangling bonds and of the H's loss, with zero-point terms, HSE06 was 0.35 eV off on average (16% of their size). That missed our marks, but beat predicting no change between like cases. The others' mean misses were: HISS 0.36 eV (17%), r²SCAN 0.39 eV (18%). At the Si and Ge of a channel, its barriers counted from H₂ in the gas were on average 0.33 eV too low (21%), and its energies to free an H atom 0.48 eV too high (18%). Some of the measured barriers count from H₂ dissolved in the oxide, which could move that first error by 0.1 eV (6%) either way. Those are all in Si, SiGe, SiC or SiO₂, and no other material's, passivant's or step's energy was checked. r²SCAN's anharmonic X–H stretches were on average 2.6% from 12 measured ones, some of them on free surfaces. That failed our check, as it did no better between like cases than predicting no change. Against 10 measured levels of dangling bonds at Si and SiC under SiO₂, HSE06 was 0.58 eV off on average (28% of the gap). That failed our check, as it did no better between like cases than predicting no change. On Si its +1/0 levels were on average 0.31 eV too low (28%), and its 0/−1 levels 0.13 eV too high (12%). On SiC those of a C adatom over a second-layer C, which may not be the measured centre, were 2.01 eV too high (62%). Against 46 measured levels of main-group defects in bulk crystals, placed in the middle of such stacks' channels, HSE06 gave a value for 43, and was 0.13 eV off on average (7% of the gap). That missed our marks, but beat predicting no change between like cases. Against 24 measured levels of transition metals placed likewise, HSE06 was 0.18 eV off on average (13% of the gap). That passed our check. Against 9 measured levels in insulators, which are less surely assigned, HSE06 gave a value for 7, and was 0.54 eV off on average (8% of the insulator's calculated gap), mostly too low. That missed our marks, but beat predicting no change between like cases. Against 36 measured valence offsets at insulators, HSE06 was 0.73 eV off on average (36% of their size), mostly too low. That missed our marks, but beat predicting no change between like cases. HSE06's isotropic hyperfine couplings were a median of 22% from 9 measured ones. That missed our marks, but beat predicting no change between like cases. For amorphous HfO₂ on amorphous Al₂O₃, the HSE06 barrier for electrons from amorphous HfO₂ into amorphous Al₂O₃, as a mean over its interfaces, is 0.35 eV (126%) under the difference of their measured barriers on Si, and has the opposite sign, so which side's band edge is the higher is probably wrong here."], "members": [{"member": "F", "note": "At mid-gap HSE06 has the charge +2 when bare, and +1 with the passivant. Bare: In HSE06's charge +2 and +1 the atoms that have moved or rebonded reach nearly or right across the cell, so that form may need its own periodic images. Bare: In HSE06 these atoms have left their sites in the clean stack, by up to 1.6 Å: in charge +2 and +1, O82 and O88. The energies and levels of such a charge include that rearrangement. Bare: In charge 0 the atoms ended in different forms in HSE06 and r²SCAN, so part of their difference is one of structure. Bare: In HSE06's charge +2 and +1 the stack has rebonded well beyond the defect, and an atom over 5 Å away has moved by over 1 Å. Its energy and levels include that rearrangement. Bare: In HSE06 the far atoms' potential fits the model of charge +2 and +1 poorly, so its correction is less sure.", "HSE06": 5.77, "HISS": 5.74, "r²SCAN": 6.35}, {"member": "H", "note": "At mid-gap HSE06 has the charge +2 when bare, and +3 with the passivant. In HSE06's charge +3 the passivant has left the vacancy's neighbours, and bonds only to O116. The vacancy has itself moved or spread, so that charge's energies and levels include a rearrangement. In HSE06's charge +2 the passivant has left the vacancy's neighbours, and bonds only to O223. That charge's energies and levels are those of the open vacancy with the passivant beside it. This site's other passivants may count from the higher form, so their energies needn't compare with these. Bare: In HSE06's charge +2 the form given has rebonded, so that the defect left the site at which it was made, or spread into the glass. A level to a charge that stayed includes that rearrangement, which needn't be undone when the carrier returns. Bare: In HSE06 these atoms have left their sites in the clean stack, by up to 1.6 Å: in charge +1, O82 and O88. The energies and levels of such a charge include that rearrangement. Bare: In charge 0 the atoms ended in different forms in HSE06 and r²SCAN, so part of their difference is one of structure. Bare: In HSE06's charge +1 the stack has rebonded well beyond the defect, and an atom over 5 Å away has moved by over 1 Å. Its energy and levels include that rearrangement. Bare: In HSE06 the far atoms' potential fits the model of charge +2 and +1 poorly, so its correction is less sure. With the passivant: In HSE06 these atoms have left their sites in the clean stack, by up to 2.0 Å: in charge +3, O82, O88 and O183. The energies and levels of such a charge include that rearrangement. With the passivant: In HSE06's charge +3 the stack has rebonded well beyond the defect, and an atom over 5 Å away has moved by over 1 Å. Its energy and levels include that rearrangement. With the passivant: In HSE06 the far atoms' potential fits the model of charge +3 poorly, so its correction is less sure."}]}, {"quantity": "the energy that passivation takes up, in eV, with atoms exchanged with their elements and the Fermi level at mid-gap in amorphous HfO₂", "methods_and_checks": ["Plane-wave PAW DFT, with waves that fade out about a cutoff of 510 eV and end at 561, the one k-point (¼, ¼, ¼) and 0.01 eV of Gaussian smearing. The meta-GGA r²SCAN and the screened hybrid HSE06 each relaxed all the atoms, at a fixed lattice. The learned potential PET-MAD proposed the forms. Each defect is in its lowest held charge, and a group such as OH is whole unless a note says otherwise. A layer's band edges are calculated apart, in the same functional on a k-mesh, and lined up by the potential at its inner atoms. They are the bulk material's, and lack a thin layer's confinement, though a monolayer's are those of the lone sheet. A crystal's have r²SCAN's shift from spin–orbit coupling, which nothing else has, and a glass's lie in the tails of its bands. Against 10 measured activation energies of H₂'s reaction with dangling bonds and of the H's loss, with zero-point terms, HSE06 was 0.35 eV off on average (16% of their size). That missed our marks, but beat predicting no change between like cases. The others' mean misses were: HISS 0.36 eV (17%), r²SCAN 0.39 eV (18%). At the Si and Ge of a channel, its barriers counted from H₂ in the gas were on average 0.33 eV too low (21%), and its energies to free an H atom 0.48 eV too high (18%). Some of the measured barriers count from H₂ dissolved in the oxide, which could move that first error by 0.1 eV (6%) either way. Those are all in Si, SiGe, SiC or SiO₂, and no other material's, passivant's or step's energy was checked. r²SCAN's anharmonic X–H stretches were on average 2.6% from 12 measured ones, some of them on free surfaces. That failed our check, as it did no better between like cases than predicting no change. Against 10 measured levels of dangling bonds at Si and SiC under SiO₂, HSE06 was 0.58 eV off on average (28% of the gap). That failed our check, as it did no better between like cases than predicting no change. On Si its +1/0 levels were on average 0.31 eV too low (28%), and its 0/−1 levels 0.13 eV too high (12%). On SiC those of a C adatom over a second-layer C, which may not be the measured centre, were 2.01 eV too high (62%). Against 46 measured levels of main-group defects in bulk crystals, placed in the middle of such stacks' channels, HSE06 gave a value for 43, and was 0.13 eV off on average (7% of the gap). That missed our marks, but beat predicting no change between like cases. Against 24 measured levels of transition metals placed likewise, HSE06 was 0.18 eV off on average (13% of the gap). That passed our check. Against 9 measured levels in insulators, which are less surely assigned, HSE06 gave a value for 7, and was 0.54 eV off on average (8% of the insulator's calculated gap), mostly too low. That missed our marks, but beat predicting no change between like cases. Against 36 measured valence offsets at insulators, HSE06 was 0.73 eV off on average (36% of their size), mostly too low. That missed our marks, but beat predicting no change between like cases. HSE06's isotropic hyperfine couplings were a median of 22% from 9 measured ones. That missed our marks, but beat predicting no change between like cases. For amorphous HfO₂ on amorphous Al₂O₃, the HSE06 barrier for electrons from amorphous HfO₂ into amorphous Al₂O₃, as a mean over its interfaces, is 0.35 eV (126%) under the difference of their measured barriers on Si, and has the opposite sign, so which side's band edge is the higher is probably wrong here."], "members": [{"member": "F", "note": "At mid-gap HSE06 has the charge +2 when bare, and +1 with the passivant. Bare: In HSE06's charge +2 and +1 the atoms that have moved or rebonded reach nearly or right across the cell, so that form may need its own periodic images. Bare: In HSE06 these atoms have left their sites in the clean stack, by up to 1.6 Å: in charge +2 and +1, O82 and O88. The energies and levels of such a charge include that rearrangement. Bare: In charge 0 the atoms ended in different forms in HSE06 and r²SCAN, so part of their difference is one of structure. Bare: In HSE06's charge +2 and +1 the stack has rebonded well beyond the defect, and an atom over 5 Å away has moved by over 1 Å. Its energy and levels include that rearrangement. Bare: In HSE06 the far atoms' potential fits the model of charge +2 and +1 poorly, so its correction is less sure.", "HSE06": -4.99, "HISS": -5.09, "r²SCAN": -5.49}, {"member": "H", "note": "At mid-gap HSE06 has the charge +2 when bare, and +3 with the passivant. In HSE06's charge +3 the passivant has left the vacancy's neighbours, and bonds only to O116. The vacancy has itself moved or spread, so that charge's energies and levels include a rearrangement. In HSE06's charge +2 the passivant has left the vacancy's neighbours, and bonds only to O223. That charge's energies and levels are those of the open vacancy with the passivant beside it. This site's other passivants may count from the higher form, so their energies needn't compare with these. Bare: In HSE06's charge +2 the form given has rebonded, so that the defect left the site at which it was made, or spread into the glass. A level to a charge that stayed includes that rearrangement, which needn't be undone when the carrier returns. Bare: In HSE06 these atoms have left their sites in the clean stack, by up to 1.6 Å: in charge +1, O82 and O88. The energies and levels of such a charge include that rearrangement. Bare: In charge 0 the atoms ended in different forms in HSE06 and r²SCAN, so part of their difference is one of structure. Bare: In HSE06's charge +1 the stack has rebonded well beyond the defect, and an atom over 5 Å away has moved by over 1 Å. Its energy and levels include that rearrangement. Bare: In HSE06 the far atoms' potential fits the model of charge +2 and +1 poorly, so its correction is less sure. With the passivant: In HSE06 these atoms have left their sites in the clean stack, by up to 2.0 Å: in charge +3, O82, O88 and O183. The energies and levels of such a charge include that rearrangement. With the passivant: In HSE06's charge +3 the stack has rebonded well beyond the defect, and an atom over 5 Å away has moved by over 1 Å. Its energy and levels include that rearrangement. With the passivant: In HSE06 the far atoms' potential fits the model of charge +3 poorly, so its correction is less sure.", "r²SCAN": 0.03}]}]}